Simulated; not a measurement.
{"series": "CH2NCH* → CH2NC* + H*, on the clean faces of conductors", "what_changes": "the face", "about": "These values are gathered from the members' own records, and the series may have further members that aren't given here. A pair of members is compared in the methods that have both. The methods disagree on it if two put it in opposite orders, each by more than any stated margin, and it's otherwise too close to tell if one is within that margin. Signs are counted likewise. A percentage is null where the mean size is within the margin. Agreement between methods doesn't show that they're right.", "quantities": [{"quantity": "the reaction's energy, in eV", "methods_and_checks": ["Plane-wave PAW DFT. rev-vdW-DF2 made the structures and vibrations, from starts that learned potentials proposed, and r²SCAN+rVV10, optB88-vdW and RPBE are single points on those structures. optB88-vdW is close kin to rev-vdW-DF2, so their agreement shows little, and RPBE has no dispersion, so it binds large fragments too weakly. A star marks what is adsorbed. Each fragment is alone in its cell on a clean face, where a film that grows is crowded and rough. Energies are electronic, with no zero-point energy unless they say so. Against 9 binding energies of H, O and small molecules on Ru, Rh and Ir, derived from measurements, the mean absolute error was 0.33 eV (29% of the mean size) in rev-vdW-DF2, 0.49 (43%) in r²SCAN+rVV10, 0.33 (29%) in optB88-vdW and 0.29 (25%) in RPBE. In rev-vdW-DF2, all of them were too strong. RPBE's error is mostly that of NH₃ and two alkanes, which it binds too weakly or not at all. In rev-vdW-DF2, 7 differences between them of over 0.2 eV (0.61 on average) were 25% off, and 100% had the right sign. So rev-vdW-DF2 missed our pass mark (0.2 eV and 25%, with differences under 50% off and 85% right in sign). Trends between faces are barely tested. No measured case had a halogen, a precursor or a large ligand, or was on Mo or a compound."], "members": [{"member": "Cu(111)", "rev-vdW-DF2": 0.06, "r²SCAN+rVV10": 0.01, "optB88-vdW": 0.1, "RPBE": -0.1}, {"member": "IrSi(011)", "rev-vdW-DF2": -0.06, "r²SCAN+rVV10": -0.09, "optB88-vdW": -0.01, "RPBE": 0.02}, {"member": "NiSi(010)", "rev-vdW-DF2": 0.38, "r²SCAN+rVV10": 0.31, "optB88-vdW": 0.37, "RPBE": 0.34}, {"member": "NiSi(111)", "rev-vdW-DF2": 0.12, "r²SCAN+rVV10": 0.02, "optB88-vdW": 0.12, "RPBE": 0.12}, {"member": "NiSi₂(111)", "note": "CH2NCH* moves an atom of the slab by 0.95 Å, so it doesn't simply lie on the face as that was cut.", "rev-vdW-DF2": 0.4, "r²SCAN+rVV10": 0.24, "optB88-vdW": 0.42, "RPBE": 0.25}, {"member": "β-Mo₂N(001)", "note": "CH2NCH* had the program's warning on its electronic state: density in vacuum. CH2NC* had the program's warning on its electronic state: density in vacuum.", "rev-vdW-DF2": 0.14, "r²SCAN+rVV10": 0.18, "optB88-vdW": 0.22, "RPBE": 0.22}, {"member": "δ-Ni₂Si(100)", "rev-vdW-DF2": 0.11, "r²SCAN+rVV10": 0.02, "optB88-vdW": 0.16, "RPBE": 0.16}, {"member": "ε-TaN(10-11)", "rev-vdW-DF2": 0.2, "r²SCAN+rVV10": 0.31, "optB88-vdW": 0.18, "RPBE": 0.16}, {"member": "η₂-CuAl(001)", "rev-vdW-DF2": 0.78, "r²SCAN+rVV10": 0.78, "optB88-vdW": 0.75, "RPBE": 0.87}], "agreement": {"margin": 0.05, "all methods but RPBE": {"on_each_member's_sign": {"agree": 5, "disagree": 0, "too_close_to_tell": 4}, "on_each_pair's_order": {"agree": 26, "disagree": 1, "too_close_to_tell": 9}}, "all methods": {"on_each_member's_sign": {"agree": 5, "disagree": 1, "too_close_to_tell": 3}, "on_each_pair's_order": {"agree": 23, "disagree": 3, "too_close_to_tell": 10}}, "r²SCAN+rVV10 against rev-vdW-DF2": {"on_each_member's_sign": {"agree": 6, "disagree": 0, "too_close_to_tell": 3}, "on_each_pair's_order": {"agree": 28, "disagree": 1, "too_close_to_tell": 7}, "mean_difference": -0.0389, "mean_absolute_difference_as_percent_of_the_mean_size": 28.9, "mean_absolute_difference_in_changes_between_members_as_percent_of_their_mean_size": 34.4}, "optB88-vdW against rev-vdW-DF2": {"on_each_member's_sign": {"agree": 8, "disagree": 0, "too_close_to_tell": 1}, "on_each_pair's_order": {"agree": 28, "disagree": 0, "too_close_to_tell": 8}, "mean_difference": 0.02, "mean_absolute_difference_as_percent_of_the_mean_size": 13.3, "mean_absolute_difference_in_changes_between_members_as_percent_of_their_mean_size": 16.2}, "RPBE against rev-vdW-DF2": {"on_each_member's_sign": {"agree": 7, "disagree": 1, "too_close_to_tell": 1}, "on_each_pair's_order": {"agree": 26, "disagree": 2, "too_close_to_tell": 8}, "mean_difference": -0.01, "mean_absolute_difference_as_percent_of_the_mean_size": 30.7, "mean_absolute_difference_in_changes_between_members_as_percent_of_their_mean_size": 40.4}}}, {"quantity": "the barrier, as the rise from the reactants to the highest of them, the top and the products, in eV", "methods_and_checks": ["Plane-wave PAW DFT. rev-vdW-DF2 made the structures and vibrations, from starts that learned potentials proposed, and r²SCAN+rVV10, optB88-vdW and RPBE are single points on those structures. optB88-vdW is close kin to rev-vdW-DF2, so their agreement shows little, and RPBE has no dispersion, so it binds large fragments too weakly. A star marks what is adsorbed. Each fragment is alone in its cell on a clean face, where a film that grows is crowded and rough. Energies are electronic, with no zero-point energy unless they say so. Against 15 barriers of small molecules on Ru, Rh, Ir and NiAl, derived from measurements (three are those of functionals that match molecular beams, one of them RPBE), the mean absolute error was 0.41 eV (46% of the mean size) in rev-vdW-DF2, 0.50 (55%) in r²SCAN+rVV10, 0.35 (39%) in optB88-vdW and 0.16 (18%) in RPBE. On average rev-vdW-DF2 put the 7 from the gas 0.56 eV (77%) too low, the 5 splittings on the surface 0.29 eV (31%) too low and the 3 recombinations 0.28 eV (22%) too high. In rev-vdW-DF2, 29 differences between them of over 0.2 eV (0.87 on average) were 58% off, and 86% had the right sign. So rev-vdW-DF2 missed our pass mark (0.2 eV and 25%, with differences under 50% off and 85% right in sign). RPBE met it. Trends between faces are barely tested. No measured case had a halogen, a precursor or a large ligand, or was on Mo or a silicide."], "members": [{"member": "Cu(111)", "rev-vdW-DF2": 0.87, "r²SCAN+rVV10": 0.88, "optB88-vdW": 0.93, "RPBE": 0.75}, {"member": "IrSi(011)", "rev-vdW-DF2": 0.73, "r²SCAN+rVV10": 0.79, "optB88-vdW": 0.78, "RPBE": 0.77}, {"member": "NiSi(010)", "rev-vdW-DF2": 1.18, "r²SCAN+rVV10": 1.22, "optB88-vdW": 1.25, "RPBE": 1.24}, {"member": "NiSi(111)", "rev-vdW-DF2": 1.09, "r²SCAN+rVV10": 1.05, "optB88-vdW": 1.16, "RPBE": 1.16}, {"member": "NiSi₂(111)", "note": "CH2NCH* moves an atom of the slab by 0.95 Å, so it doesn't simply lie on the face as that was cut.", "rev-vdW-DF2": 1.27, "r²SCAN+rVV10": 1.28, "optB88-vdW": 1.29, "RPBE": 1.15}, {"member": "β-Mo₂N(001)", "note": "CH2NCH* had the program's warning on its electronic state: density in vacuum. CH2NC* had the program's warning on its electronic state: density in vacuum. The top had the program's warning on its electronic state: density in vacuum.", "rev-vdW-DF2": 0.57, "r²SCAN+rVV10": 0.56, "optB88-vdW": 0.63, "RPBE": 0.59}, {"member": "δ-Ni₂Si(100)", "rev-vdW-DF2": 0.91, "r²SCAN+rVV10": 0.87, "optB88-vdW": 1.01, "RPBE": 1.1}, {"member": "ε-TaN(10-11)", "rev-vdW-DF2": 1.22, "r²SCAN+rVV10": 1.34, "optB88-vdW": 1.21, "RPBE": 1.15}, {"member": "η₂-CuAl(001)", "rev-vdW-DF2": 1.53, "r²SCAN+rVV10": 1.56, "optB88-vdW": 1.51, "RPBE": 1.5}], "agreement": {"margin": 0.05, "all methods but RPBE": {"on_each_member's_sign": {"agree": 9, "disagree": 0}, "on_each_pair's_order": {"agree": 31, "disagree": 1, "too_close_to_tell": 4}}, "all methods": {"on_each_member's_sign": {"agree": 9, "disagree": 0}, "on_each_pair's_order": {"agree": 27, "disagree": 3, "too_close_to_tell": 6}}, "r²SCAN+rVV10 against rev-vdW-DF2": {"on_each_member's_sign": {"agree": 9, "disagree": 0}, "on_each_pair's_order": {"agree": 33, "disagree": 0, "too_close_to_tell": 3}, "mean_difference": 0.02, "mean_absolute_difference_as_percent_of_the_mean_size": 3.8, "mean_absolute_difference_in_changes_between_members_as_percent_of_their_mean_size": 16.5}, "optB88-vdW against rev-vdW-DF2": {"on_each_member's_sign": {"agree": 9, "disagree": 0}, "on_each_pair's_order": {"agree": 31, "disagree": 0, "too_close_to_tell": 5}, "mean_difference": 0.0444, "mean_absolute_difference_as_percent_of_the_mean_size": 4.9, "mean_absolute_difference_in_changes_between_members_as_percent_of_their_mean_size": 12.9}, "RPBE against rev-vdW-DF2": {"on_each_member's_sign": {"agree": 9, "disagree": 0}, "on_each_pair's_order": {"agree": 27, "disagree": 1, "too_close_to_tell": 8}, "mean_difference": 0.00444, "mean_absolute_difference_as_percent_of_the_mean_size": 7.7, "mean_absolute_difference_in_changes_between_members_as_percent_of_their_mean_size": 33.3}}}]}